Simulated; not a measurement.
{"formula": "V2CrB2", "space_group": "P4/mbm", "property": "orbital make-up of the electronic states", "method": {"name": "r²SCAN, with Löwdin's projections of the states", "program": "our DFT code", "known_error": "In our tests on 61 crystals, our DFT code and VASP agreed within 0.05 eV on a centre and 1 point on a share nine times in ten, but another choice of orbitals often changes a share by 10 to 60% of itself, and typically moves a centre by 0.1 eV, or by 0.3 for an early metal's d and 0.7 for a metal's p."}, "notes": ["Our DFT code projects the states on free atoms' orbitals, made orthogonal by Löwdin's method, and our own script averages over energy, so counts and shares are approximate.", "A shell's centre is the mean energy of the middle 80% of its filled states, over all its element's atoms, and its marks are the means around their 10% and 90% points. Its count includes its share of the bonds, so a formally empty shell has one too.", "Energies are from the Fermi level, and states are counted down to −17 eV. A shell may have gaps between its marks, so its centre is a mean and needn't be a level. Weight in a distant band can pull a mark far out, and the centre too.", "Densities of states are of both spins, and are converged to about 5%, except beside narrow peaks and in dips. Those at the Fermi level are averaged over about 0.1 eV, so beside a steep edge they take in its tail.", "The rest of the states lies in shells that aren't named, such as most elements' outer s, or in no orbital, as between the atoms. Most metals' empty p shells aren't projected on, so their neighbours' counts and shares take in part of that weight.", "The remaining notes are on the crystal's structure and ground state.", "r²SCAN puts the magnetic metals Cr, Fe and Co too low in energy beside many of their compounds, so one that has been made can seem unstable, most of all where that element is among its competing phases."], "caution": "The crystal's structure or ground state is in some doubt; see the notes after the results.", "values": {"filled_shells": {"V 3d": {"electrons_per_atom": 3.9, "centre_eV": -2.67, "lower_mark_eV": -5.8, "upper_mark_eV": -0.9}, "Cr 3d": {"electrons_per_atom": 5.1, "centre_eV": -2.31, "lower_mark_eV": -4.9, "upper_mark_eV": -0.8}, "B 2p": {"electrons_per_atom": 2.7, "centre_eV": -4.1, "lower_mark_eV": -7.6, "upper_mark_eV": -2.0}}, "states_at_the_fermi_level_per_eV_per_atom": 0.27, "mean_states_per_eV_per_atom_in_ranges_from_the_fermi_level": {"−1.5 to 0 eV": 0.43, "−0.3 to 0 eV": 0.26, "0 to 0.3 eV": 0.37, "0 to 1.5 eV": 0.71}, "shares_at_the_fermi_level_percent": {"V 3d": 56, "Cr 3d": 33, "B 2p": 8, "the rest": 2}, "states_at_the_fermi_level_per_eV_per_atom_of_its_element": {"V 3d": 0.38, "Cr 3d": 0.45, "B 2p": 0.057}}, "structure": {"cell": {"a": 5.618, "c": 2.991}, "sites": [["V", "4g", 0.1786, 0.6786, 0], ["Cr", "2b", 0, 0, 0.5], ["B", "4h", 0.3872, 0.8872, 0.5]], "relaxed_in": "r²SCAN", "starting_structure": "a calculated one from the Alexandria database"}, "ground_state": {"method": "r²SCAN", "program": "our DFT code", "energy_above_hull_meV_per_atom": 20, "magnetic_order": "ferrimagnetic"}, "notes_on_the_results": {"notes": ["Within 1.5 eV of the Fermi level the density of states, per eV and atom and averaged over about 0.1 eV, is highest (1.10) at the upper end of that range. Within 1.5 eV of the Fermi level it is lowest (0.24) at −0.10 eV.", "The remaining notes are on the crystal's structure and ground state.", "DFT often gives a metal weak moments that the real one lacks, so this one's may not be real."]}, "run_times": {"this_property": ["Our DFT code, r²SCAN single point with density of states (10 atoms, 588 k-points, 3,168-point k-mesh for the density of states, spin-polarised): 40 s on 16 vCPUs (AMD EPYC)."]}}